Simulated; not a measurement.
{"formula": "RbK3Os2O6", "space_group": "P-3", "property": "relaxed structure and formation energy", "method": {"name": "r²SCAN", "program": "dft", "known_error": "On oxides and halides in our tests, it missed measured formation enthalpies by 0.07 eV per atom and volumes by 1% on average. Its competing phases and elements may have used any of our builds. Put on one zero, their energies agreed within 0.13 meV per atom in nine of ten, but about one magnetic run in fifty ended in another state."}, "notes": ["A learned potential took the relaxation's first steps, and DFT finished it. No distortion of lower symmetry was looked for, except any that an order of spins or orbitals brings, so the crystal may be unstable against one.", "The values with spin–orbit coupling rest on a further run, with no atom moved and the spins started along c. All the others leave it out.", "The hull is built from a list of measured and predicted phases of these elements, in the same method. Most of those were relaxed by a learned potential and then loosely by DFT, which in a few left the potential's cell as it was.", "In our tests the cohesive energies of 22 transition metals missed by 0.4 eV per atom on average, and a compound carries its elements' errors in proportion.", "A label such as K1 counts that element's sites, in the structure's order.", "The formation energy is relative to bcc Rb, bcc K, hcp Os and O₂ molecules.", "Our list of phases has no other structure of this formula, so none was compared.", "With spin–orbit coupling a gap in r²SCAN is usually too narrow, so it needn't be nearer the real one than the gap without.", "The magnetic orders were compared without spin–orbit coupling, which is strong on Os, and can change which is lowest.", "r²SCAN can choose the wrong magnetic order, or give one to a crystal that really has none."], "caution": "Some of these results are doubtful; see the notes after them.", "values": {"formation_energy_eV_per_atom": -1.432, "energy_above_hull_meV_per_atom": 49, "cohesive_energy_eV_per_atom": 4.48, "band_gap_eV": 1.91, "gap_is_direct": false, "least_direct_gap_eV": 1.93, "density_g_per_cm3": 4.22, "volume_Å3_per_atom": 22.26, "magnetic_order": "antiferromagnetic", "kind_of_order_is_decided_in_this_method": true, "net_moment_μB_per_formula_unit": 0.0, "formation_energy_with_spin_orbit_eV_per_atom": -1.423, "band_gap_with_spin_orbit_eV": 1.61, "dimensions_of_bonding": 3, "is_polar": false, "nearest_neighbours_Å": {"Os–O": 1.78, "K–O": 2.69, "Rb–O": 2.86}, "neighbours": {"Rb": "6 O at 2.86 Å [RbO₆ octahedron, angles 80 to 100°]", "K1": "6 O at 2.75 Å [KO₆ octahedron, angles 84 to 96°]", "K2": "3 O at 2.69 Å [KO₃ trigonal plane]", "Os": "3 O at 1.78 Å [OsO₃ trigonal plane]", "O": "1 Os at 1.78 Å, 2 K at 2.69 and 2.75 Å and 1 Rb at 2.86 Å"}, "shortest_distances_of_other_pairs_Å": {"K–Os": 3.59, "Rb–K": 3.69}, "lowest_mixture_of_other_formulas": [{"formula": "K4OsO5", "space_group": "P-1", "share_of_atoms": 0.556, "formation_energy_eV_per_atom": -1.57, "structure_is_by_analogy": true}, {"formula": "Rb2OsO4", "space_group": "Cmc2_1", "share_of_atoms": 0.292, "formation_energy_eV_per_atom": -1.563, "structure_is_from": "our own calculations"}, {"formula": "K2OsO4", "space_group": "Amm2", "share_of_atoms": 0.097, "formation_energy_eV_per_atom": -1.574, "structure_is_from": "our own calculations"}, {"formula": "Os", "share_of_atoms": 0.056}], "energy_above_that_mixture_meV_per_atom": 49}, "structure": {"cell": {"a": 6.469, "c": 7.372}, "sites": [["Rb", "1a", 0, 0, 0], ["K", "1b", 0, 0, 0.5], ["K", "2d", "1/3", "2/3", 0.2537], ["Os", "2d", "1/3", "2/3", 0.7405], ["O", "6g", 0.0968, 0.3645, 0.7383]], "relaxed_in": "r²SCAN", "before_relaxation": {"source": "a calculated one, made by putting other elements into a structure from the Materials Project or the Crystallography Open Database and relaxing it with the learned potential PET-OMat", "space_group": "P-3", "cell": {"a": 6.546, "c": 7.575}, "sites": [["Rb", "1a", 0, 0, 0], ["K", "1b", 0, 0, 0.5], ["K", "2d", "1/3", "2/3", 0.2627], ["Os", "2d", "1/3", "2/3", 0.7338], ["O", "6g", 0.0982, 0.364, 0.7318]]}}, "notes_on_the_results": {"notes": ["The band gap is indirect, from L to A. The least direct gap lies at L.", "Without a U, the gap in r²SCAN of a compound with moments on an open d shell can be several times too narrow."]}, "run_times": {"relaxation_and_ground_state": ["The learned potential PET-MAD, first guess at the structure, which DFT may not use (12 atoms): 13 s on 4 vCPUs (AMD EPYC).", "r²SCAN single point, 14 runs: from 5 s (12 atoms, 3×3×3 k-mesh, light settings) to 28 s (12 atoms, 144 k-points, spin-polarised) on 4 vCPUs, summing to 3.0 min.", "r²SCAN relaxation (12 atoms, 36 k-points, spin-polarised, 5 steps): 37 s on 4 vCPUs (AMD EPYC 7R43).", "r²SCAN single point with band energies (12 atoms, 144 k-points, bands at 68 k-points, spin-polarised): 44 s on 4 vCPUs (Intel Xeon 6975P-C).", "r²SCAN single point with band energies, 2 runs (12 atoms, spin-polarised): 4 s (3×3×3 k-mesh, bands at 10 k-points) and 12 s (144 k-points, bands at 51 k-points) on 16 vCPUs (AMD EPYC).", "r²SCAN+SOC single point with band energies (12 atoms, 3×3×3 k-mesh, bands at 10 k-points): 42 s on 4 vCPUs (Intel Xeon 6975P-C).", "r²SCAN+SOC single point with band energies (12 atoms, 3×3×3 k-mesh, with a search for the band edges over many further k-points): 18 s on 16 vCPUs (Intel Xeon).", "Together these used 30 vCPU-minutes."]}}